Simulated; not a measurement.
{"formula": "HfGe2F8", "space_group": "C2/m", "property": "Bader charges", "method": {"name": "r²SCAN+rVV10, with Bader's analysis of the density", "program": "our DFT code", "known_error": "In our tests on over 100 crystals, our DFT code's and VASP's mean charges of an element differed by 0.01 e in the median, and by about 0.3 e at most, in perchlorates, where our DFT code's match a calculation with all the electrons."}, "notes": ["A Bader charge is not an oxidation state: in a salt it's usually smaller, and in an alloy it also counts how the atoms share the space.", "Our own script averages the atoms' charges, and gives any maximum of the density on a bond between two like atoms of a non-metal or metalloid to those atoms.", "The values leave out spin–orbit coupling.", "The remaining notes are on the crystal's structure and ground state.", "The gap of a halide in r²SCAN+rVV10 is typically 25 to 35% too narrow, by our tests."], "structure": {"cell": {"a": 9.212, "b": 7.24, "c": 5.093, "beta": 104.22}, "sites": [["Hf", "2a", 0, 0, 0], ["Ge", "4i", 0.3565, 0, 0.7154], ["F", "4i", 0.1309, 0, 0.7346], ["F", "4i", 0.3843, 0, 0.0846], ["F", "8j", 0.1279, 0.1963, 0.218]], "relaxed_in": "r²SCAN+rVV10", "starting_structure": "a calculated one from the Alexandria database"}, "values": {"mean_charges_e": {"Hf": 2.93, "Ge": 1.57, "F": -0.76}, "mean_basin_volumes_Å3": {"Hf": 9.8, "Ge": 17.1, "F": 15.0}}, "ground_state": {"method": "r²SCAN+rVV10", "program": "our DFT code", "energy_above_hull_meV_per_atom": 76, "magnetic_order": "none"}, "run_times": {"this_property": ["Our DFT code, r²SCAN+rVV10 single point with Bader charges (11 atoms, 256 k-points): 8 s on 16 vCPUs (AMD EPYC)."]}}